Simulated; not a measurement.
{"formula": "Ca4Cu3Am2O8Cl4", "space_group": "I4/mmm", "property": "magnetic ground state among collinear orders", "method": {"name": "r²SCAN+U+rVV10 (U = 3 eV on Cu)", "program": "dft", "known_error": "It can choose the wrong order, or give one to a crystal that really has none, and on three antiferromagnets of divalent Cu in our tests, r²SCAN with a U made the strongest coupling 1.3 to 1.9 times the measured one."}, "notes": ["The moments are spins alone, and a site's is that within a sphere whose radius is about 0.4 of its atom's shortest bond.", "A label such as Cu1 counts that element's sites, in the structure's order.", "The values with spin–orbit coupling rest on a further run, with no atom moved and the spins started along c. All the others leave it out.", "Nearly all the compounds of Am from which the hull is built are copies of like elements' compounds, so a missing competing phase is likelier than usual.", "A partly filled 5f shell has several states in r²SCAN, and a calculation can end in one that is up to 0.1 eV per atom above the lowest, with another gap and another ranking of the magnetic orders. In our tests against measurement, r²SCAN bound trivalent americium too weakly, by about 0.8 eV for each Am atom, and tetravalent by 0.4. So it can make americium divalent where it really isn't.", "The moments on americium are the spins alone, without the orbital moment. In trivalent americium, the usual kind, the orbital moment cancels the spin, so americium may really have no moment.", "r²SCAN puts the filled 5f levels of americium too high and the empty ones too low, which can close a gap."], "caution": "Some of these results are doubtful; see the notes after them.", "values": {"magnetic_order": "antiferromagnetic", "kind_of_order_is_decided_in_this_method": true, "net_moment_μB_per_formula_unit": 0.0, "site_moments_μB": {"Cu1": [0.59, -0.59], "Cu2": [0.47, -0.47], "Am": [5.27, -5.27]}, "with_spin_orbit": {"sizes_of_spin_moments_μB": {"Cu": {"from": 0.42, "to": 0.59}, "Am": 5.05}}, "without_it_on_the_same_k_points": {"sizes_of_spin_moments_μB": {"Cu": {"from": 0.47, "to": 0.59}, "Am": 5.27}}, "list_of_orders": [{"order": "the ground state's order (spins opposed in half of the Am–Cu2 pairs at 3.21 Å, all of the Cu1–Cu1 pairs at 3.88 Å, all of the Cu2–Cu2 pairs at 3.88 Å and none of the Am–Cu2 pairs at 4.19 Å)", "energy_meV_per_magnetic_atom": -73}, {"order": "spins opposed in half of the Am–Cu2 pairs at 3.21 Å, all of the Cu1–Cu1 pairs at 3.88 Å, all of the Cu2–Cu2 pairs at 3.88 Å and all of the Am–Cu2 pairs at 4.19 Å", "energy_meV_per_magnetic_atom": -72}, {"order": "spins opposed in half of the Am–Cu2 pairs at 3.21 Å, half of the Cu1–Cu1 pairs at 3.88 Å, half of the Cu2–Cu2 pairs at 3.88 Å and all of the Am–Cu2 pairs at 4.19 Å", "energy_meV_per_magnetic_atom": -40}, {"order": "another order (0.5 μB on only 1/3 of the Cu)", "energy_meV_per_magnetic_atom": 0}]}, "structure": {"cell": {"a": 3.878, "c": 41.416}, "sites": [["Ca", "4e", 0, 0, 0.1408], ["Ca", "4e", 0, 0, 0.4627], ["Cu", "2a", 0, 0, 0], ["Cu", "4e", 0, 0, 0.3216], ["Am", "4e", 0, 0, 0.2197], ["O", "4c", 0, 0.5, 0], ["O", "4d", 0, 0.5, 0.25], ["O", "8g", 0, 0.5, 0.1778], ["Cl", "4e", 0, 0, 0.0654], ["Cl", "4e", 0, 0, 0.3871]], "relaxed_in": "r²SCAN+U+rVV10 (U = 3 eV on Cu)", "starting_structure": "a guess, made by putting other elements into another crystal's structure, with its cell estimated from like compounds, by learned potentials and a fit to DFT's volumes"}, "ground_state": {"method": "r²SCAN+U+rVV10", "program": "dft", "energy_above_hull_meV_per_atom": 36}, "notes_on_the_results": {"notes": ["By their coarse meshes of k-points, the list's energies can be several meV off.", "The crystal's strongest bonds, judged by their lengths, formed layers before its relaxation, and now form a three-dimensional network.", "The lowest calculated mixture of competing phases rests on the fitted energy of Cu, with which that metal's compounds are usually off by 0.1 eV for each of its atoms, and seldom by over 0.3. Alloys and other metal-rich compounds of Cu are left out in r²SCAN+U+rVV10, and one of them might lower the mixture.", "Spins are opposed in half of the Am–Am pairs at 3.72 Å and in all at 3.88 Å. The spins form alternating (110) layers, 2.7 Å apart. The pairs that O bridges at over 140° are Cu–O–Cu at 3.88 Å (178 to 180°), all opposed.", "This is the lowest state found from 17 collinear starts. The list's distances and energies, per magnetic atom, are from rougher runs with fewer k-points, on the structure relaxed from parallel spins. With the two compared states relaxed and with the full k-points, this state lies 88 meV per magnetic atom below the state that parallel spins led to. Some spins of a parallel start turned over by themselves, so there is no relaxed parallel state to compare with. One of the rougher runs did end with its spins parallel (0.4 μB on only 2/3 of the Cu), at +0.8 on the list's scale. The list leaves out further states, from −38 up. The atoms that count as magnetic here are 1/3 of the Cu and all of the Am.", "The electrons with a U may settle in several states, and this is the lowest that a search found in this cell.", "The crystal comes out as a metal with its U, which suits insulators: a U favours moments, and an order of charges or orbitals that would open a gap can be missed."]}}